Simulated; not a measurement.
{"formula": "Zr2AlC", "space_group": "P6_3/mmc", "property": "orbital make-up of the electronic states", "method": {"name": "r²SCAN, with Löwdin's projections of the states", "program": "our DFT code", "known_error": "In our tests on 61 crystals, our DFT code and VASP agreed within 0.05 eV on a centre and 1 point on a share nine times in ten, but another choice of orbitals often changes a share by 10 to 60% of itself, and typically moves a centre by 0.1 eV, or by 0.3 for an early metal's d and 0.7 for a metal's p."}, "notes": ["Our DFT code projects the states on free atoms' orbitals, made orthogonal by Löwdin's method, and our own script averages over energy, so counts and shares are approximate.", "A shell's centre is the mean energy of the middle 80% of its filled states, over all its element's atoms, and its marks are the means around their 10% and 90% points. Its count includes its share of the bonds, so a formally empty shell has one too.", "Energies are from the Fermi level, and states are counted down to −17 eV. A shell may have gaps between its marks, so its centre is a mean and needn't be a level. Weight in a distant band can pull a mark far out, and the centre too.", "Densities of states are of both spins, and are converged to about 5%, except beside narrow peaks and in dips. Those at the Fermi level are averaged over about 0.1 eV, so beside a steep edge they take in its tail.", "The rest of the states lies in shells that aren't named, such as most elements' outer s, or in no orbital, as between the atoms. Most metals' empty p shells aren't projected on, so their neighbours' counts and shares take in part of that weight."], "values": {"filled_shells": {"Zr 4d": {"electrons_per_atom": 2.9, "centre_eV": -2.26, "lower_mark_eV": null, "upper_mark_eV": -0.5}, "Al 3p": {"electrons_per_atom": 2.2, "centre_eV": -1.87, "lower_mark_eV": -5.4, "upper_mark_eV": -0.6}, "C 2p": {"electrons_per_atom": 3.3, "centre_eV": -3.03, "lower_mark_eV": -4.2, "upper_mark_eV": -2.0}}, "states_at_the_fermi_level_per_eV_per_atom": 0.29, "mean_states_per_eV_per_atom_in_ranges_from_the_fermi_level": {"−1.5 to 0 eV": 0.73, "−0.3 to 0 eV": 0.34, "0 to 0.3 eV": 0.29, "0 to 1.5 eV": 0.33}, "shares_at_the_fermi_level_percent": {"Zr 4d": 78, "Al 3p": 12, "C 2p": 3, "the rest": 7}, "states_at_the_fermi_level_per_eV_per_atom_of_its_element": {"Zr 4d": 0.45, "Al 3p": 0.14, "C 2p": 0.033}}, "structure": {"cell": {"a": 3.319, "c": 14.583}, "sites": [["Zr", "4f", "1/3", "2/3", 0.5868], ["Al", "2c", "1/3", "2/3", 0.25], ["C", "2a", 0, 0, 0]], "relaxed_in": "r²SCAN", "starting_structure": "a calculated one from the Materials Project"}, "ground_state": {"method": "r²SCAN", "program": "our DFT code", "energy_above_hull_meV_per_atom": 47, "magnetic_order": "none"}, "notes_on_the_results": {"notes": ["Part of Zr 4d lies far down, among the s bands, which pull its lower mark down to −6.7 eV, so that isn't given as a value.", "Within 1.5 eV of the Fermi level the density of states, per eV and atom and averaged over about 0.1 eV, is highest (1.04) at −1.10 eV. It stays above half of that from −1.48 to −0.38 eV. Within 1.5 eV of the Fermi level it is lowest (0.28) at +0.20 eV."]}, "run_times": {"this_property": ["Our DFT code, r²SCAN single point with density of states (8 atoms, 432 k-points, 2,645-point k-mesh for the density of states): 18 s on 4 vCPUs (AMD EPYC)."]}}